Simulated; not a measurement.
{"formula": "Sc2Co", "space_group": "I4/mcm", "property": "orbital make-up of the electronic states", "method": {"name": "r²SCAN, with Löwdin's projections of the states", "program": "our DFT code", "known_error": "In our tests on 61 crystals, our DFT code and VASP agreed within 0.05 eV on a centre and 1 point on a share nine times in ten, but another choice of orbitals often changes a share by 10 to 60% of itself, and typically moves a centre by 0.1 eV, or by 0.3 for an early metal's d and 0.7 for a metal's p."}, "notes": ["Our DFT code projects the states on free atoms' orbitals, made orthogonal by Löwdin's method, and our own script averages over energy, so counts and shares are approximate.", "A shell's centre is the mean energy of the middle 80% of its filled states, over all its element's atoms, and its marks are the means around their 10% and 90% points. Its count includes its share of the bonds, so a formally empty shell has one too.", "Energies are from the Fermi level, and states are counted down to −12 eV, or −17 for Sc 3d. A shell may have gaps between its marks, so its centre is a mean and needn't be a level. Weight in a distant band can pull a mark far out, and the centre too.", "Densities of states are of both spins, and are converged to about 5%, except beside narrow peaks and in dips. Those at the Fermi level are averaged over about 0.1 eV, so beside a steep edge they take in its tail.", "The rest of the states lies in shells that aren't named, such as most elements' outer s, or in no orbital, as between the atoms. Most metals' empty p shells aren't projected on, so their neighbours' counts and shares take in part of that weight.", "The d shell of Sc is wide enough to take in part of the neighbours' states, so its weight in the filled states and at the Fermi level can be too high.", "The remaining notes are on the crystal's structure and ground state.", "r²SCAN puts the magnetic metals Cr, Fe and Co too low in energy beside many of their compounds, so one that has been made can seem unstable, most of all where that element is among its competing phases.", "r²SCAN can give a metal moments that are too large, or that the real one lacks, and can choose the wrong order."], "caution": "The crystal's structure or ground state is in some doubt; see the notes after the results.", "values": {"filled_shells": {"Sc 3d": {"electrons_per_atom": 1.9, "centre_eV": -1.57, "lower_mark_eV": -3.0, "upper_mark_eV": -0.3}, "Co 3d": {"electrons_per_atom": 8.0, "centre_eV": -1.82, "lower_mark_eV": -2.7, "upper_mark_eV": -0.9}}, "states_at_the_fermi_level_per_eV_per_atom": 0.97, "mean_states_per_eV_per_atom_in_ranges_from_the_fermi_level": {"−1.5 to 0 eV": 1.23, "−0.3 to 0 eV": 0.59, "0 to 0.3 eV": 1.35, "0 to 1.5 eV": 1.38}, "shares_at_the_fermi_level_percent": {"Sc 3d": 75, "Co 3d": 9, "the rest": 16}, "states_at_the_fermi_level_per_eV_per_atom_of_its_element": {"Sc 3d": 1.09, "Co 3d": 0.27}}, "structure": {"cell": {"a": 6.324, "c": 5.623}, "sites": [["Sc", "8h", 0.1799, 0.6799, 0], ["Co", "4a", 0, 0, 0.25]], "relaxed_in": "r²SCAN", "starting_structure": "a measured one from the Crystallography Open Database"}, "ground_state": {"method": "r²SCAN", "program": "our DFT code", "energy_above_hull_meV_per_atom": 63, "magnetic_order": "antiferromagnetic"}, "notes_on_the_results": {"notes": ["Within 1.5 eV of the Fermi level the density of states, per eV and atom and averaged over about 0.1 eV, is highest (2.12) at −1.00 eV. It stays above half of that from −2.88 to −0.78 eV. Within 1.5 eV of the Fermi level it is lowest (0.53) at −0.15 eV.", "The remaining notes are on the crystal's structure and ground state.", "Learned potentials relaxed some other structures of this formula and put them higher, and DFT didn't calculate them, so one may still be lower."]}, "run_times": {"this_property": ["Our DFT code, r²SCAN single point with density of states (12 atoms, 252 k-points, 1,452-point k-mesh for the density of states, spin-polarised): 56 s on 16 vCPUs (AMD EPYC)."]}}